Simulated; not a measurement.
{"formula": "Mg4NiCu3", "space_group": "P4/mmm", "property": "plasma frequency and Fermi velocity", "method": {"name": "r²SCAN", "program": "The DFT code and BoltzTraP2 26.3.1", "known_error": "In our tests on 28 metals, its plasma frequencies missed the measured ones by 13% in the median and were mostly too high, most of all in the magnets Fe and FeSn, at 1.7 and 2.6 times the measured."}, "notes": ["BoltzTraP2 interpolated the bands from 168 irreducible k-points. The sums over the Fermi surface are at 300 K, without spin–orbit coupling. The plasma frequency is Drude's, unscreened. All electrons are taken to have one mean free path λ, which isn't calculated. Correlations that make electrons heavier are left out."], "structure": {"cell": {"a": 4.361, "c": 6.22}, "sites": [["Mg", "4i", 0, 0.5, 0.2448], ["Ni", "1a", 0, 0, 0], ["Cu", "1b", 0, 0, 0.5], ["Cu", "1c", 0.5, 0.5, 0], ["Cu", "1d", 0.5, 0.5, 0.5]], "relaxed_in": "r²SCAN", "starting_structure": "a calculated one from the Alexandria database"}, "values": {"plasma_frequency_eV": 7.0, "rms_fermi_velocity_1e5_m_per_s": 9.1, "resistivity_times_mean_free_path_1e-16_ohm_m2": 9.45, "lowest_plasma_frequency_eV": 6.81, "highest_plasma_frequency_eV": 7.09, "resistivity_times_mean_free_path_along_best_axis_1e-16_ohm_m2": 9.14, "resistivity_times_mean_free_path_along_worst_axis_1e-16_ohm_m2": 10.1}, "ground_state": {"method": "r²SCAN", "program": "dft", "energy_above_hull_meV_per_atom": 60, "magnetic_order": "none"}, "notes_on_the_results": {"notes": ["The plasma frequency is 7.09 eV in the ab plane and 6.81 along c, with a root mean square of 7.00. On their own k-mesh, these sums have 0.34 states per eV and atom at the Fermi level.", "The resistivity times λ is 9.14 × 10⁻¹⁶ Ω m² in the ab plane and 10.1 along c, with a harmonic mean of 9.45."]}, "run_times": {"this_property": ["r²SCAN single point with band energies, 2 runs (8 atoms, 392 k-points): 14 s (bands at 75 k-points) and 17 s (bands at 168 k-points) on 4 vCPUs (AMD EPYC).", "r²SCAN single point with band energies (8 atoms, 392 k-points, bands at 320 k-points): 8 s on 16 vCPUs (AMD EPYC).", "BoltzTraP2, band interpolation and Boltzmann transport, 2 runs (8 atoms, 6 bands): 17 s (75 irreducible k-points) and 21 s (168 irreducible k-points) on 4 vCPUs (AMD EPYC).", "Together these used 6.7 vCPU-minutes."]}}